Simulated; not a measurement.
{"formula": "C12H12CdI2N2", "space_group": "C2/c", "property": "orbital make-up of the electronic states", "method": {"name": "r²SCAN+rVV10, with Löwdin's projections of the states", "program": "our DFT code", "known_error": "In our tests on 61 crystals, our DFT code and VASP agreed within 0.05 eV on a centre and 1 point on a share nine times in ten, but another choice of orbitals often changes a share by 10 to 60% of itself, and typically moves a centre by 0.1 eV, or by 0.3 for an early metal's d and 0.7 for a metal's p."}, "notes": ["Our DFT code projects the states on free atoms' orbitals, made orthogonal by Löwdin's method, and our own script averages over energy, so counts and shares are approximate.", "A shell's centre is the mean energy of the middle 80% of its filled states, over all its element's atoms, and its marks are the means around their 10% and 90% points. Its count includes its share of the bonds, so a formally empty shell has one too.", "What a shell has below the lowest energy that is counted, as in the 2s bands of N, O and F, is left out, so its count can be short.", "In our tests against measurement (in arXiv:1505.05245 and arXiv:2007.11150), r²SCAN put the d states of Zn and Cd 1.6 to 3.2 eV too high.", "Energies are from the valence-band top, and states are counted down to −12 eV, or −17 for Cd 4d. A shell may have gaps between its marks, so its centre is a mean and needn't be a level. Weight in a distant band can pull a mark far out, and the centre too.", "The shares of the highest filled and the lowest empty state are means over any states that are degenerate with them. Those within 0.3 eV can differ, since a flatter band nearby can outweigh that state.", "The rest of the states lies in shells that aren't named, such as most elements' outer s, or in no orbital, as between the atoms. Most metals' empty p shells aren't projected on, so their neighbours' counts and shares take in part of that weight.", "These states are calculated without spin–orbit coupling, which would split I 5p.", "The remaining notes are on the crystal's structure and ground state.", "The gap in r²SCAN+rVV10 is typically 20 to 30% too narrow, by our tests.", "With spin–orbit coupling a gap in r²SCAN+rVV10 is usually too narrow, so it needn't be nearer the real one than the gap without."], "values": {"filled_shells": {"N 2p": {"electrons_per_atom": 3.5, "centre_eV": -4.37, "lower_mark_eV": -9.2, "upper_mark_eV": -1.4}, "H 1s": {"electrons_per_atom": 0.7, "centre_eV": -5.54, "lower_mark_eV": -10.0, "upper_mark_eV": -3.1}, "Cd 4d": {"electrons_per_atom": 10.0, "centre_eV": -7.07, "lower_mark_eV": -7.3, "upper_mark_eV": -6.6}, "C 2p": {"electrons_per_atom": 2.8, "centre_eV": -5.11, "lower_mark_eV": -9.6, "upper_mark_eV": -1.6}, "I 5p": {"electrons_per_atom": 5.6, "centre_eV": -0.74, "lower_mark_eV": -2.3, "upper_mark_eV": -0.1}}, "shares_within_0.3_eV_of_the_valence_band_top_percent": {"I 5p": 87, "C 2p": 5, "N 2p": 3, "Cd 4d": 2, "the rest": 2}, "shares_within_0.3_eV_of_the_conduction_band_bottom_percent": {"C 2p": 68, "N 2p": 24, "H 1s": 3, "I 5p": 1, "the rest": 4}, "shares_of_the_highest_filled_state_percent": {"I 5p": 90, "C 2p": 4, "N 2p": 3, "Cd 4d": 2, "the rest": 1}, "shares_of_the_lowest_empty_state_percent": {"C 2p": 68, "N 2p": 24, "H 1s": 3, "the rest": 4}}, "structure": {"cell": {"a": 18.161, "b": 10.051, "c": 7.791, "beta": 99.37}, "sites": [["N", "8f", 0.0624, 0.2339, 0.3724], ["H", "8f", 0.0446, 0.0986, 0.8456], ["H", "8f", 0.1431, 0.3389, 0.5318], ["H", "8f", 0.1561, 0.0866, 0.0674], ["H", "8f", 0.2183, 0.1149, 0.8298], ["H", "8f", 0.2264, 0.4265, 0.3271], ["H", "8f", 0.2511, 0.2423, 0.7069], ["Cd", "4e", 0, 0.4242, 0.25], ["C", "8f", 0.0338, 0.1154, 0.3172], ["C", "8f", 0.0672, 0.002, 0.8869], ["C", "8f", 0.1234, 0.2397, 0.4929], ["C", "8f", 0.1305, 0.0048, 0.5123], ["C", "8f", 0.161, 0.1279, 0.5675], ["C", "8f", 0.2297, 0.1407, 0.7004], ["I", "8f", 0.0973, 0.3875, 0.9529]], "relaxed_in": "r²SCAN+rVV10", "starting_structure": "a measured one from the Crystallography Open Database"}, "ground_state": {"method": "r²SCAN+rVV10", "program": "our DFT code", "energy_above_hull_meV_per_atom": 145, "magnetic_order": "none"}, "run_times": {"this_property": ["Our DFT code, r²SCAN+rVV10 single point with density of states (58 atoms, 36 k-points, 392-point k-mesh for the density of states): 2.2 min on 16 vCPUs (AMD EPYC)."]}}